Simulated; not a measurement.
{"formula": "C9H9NNaO7PS", "space_group": "P-1", "property": "band gap", "method": {"name": "HSE06, without phonons or spin–orbit coupling, but for the values that name the coupling", "program": "dft", "known_error": "In our tests on 150 semiconductors to which it gave 1 to 4 eV, HSE06 missed the measured gap by 0.3 eV on average, and was up to about 1 eV too narrow in ionic ones."}, "notes": ["Coordinates of k are in the reciprocal axes of the conventional cell."], "values": {"band_gap_eV": 2.76, "gap_type": "indirect, but nearly direct", "valence_top_at": "zone-boundary point k = (0, 0, 0.5)", "conduction_bottom_at": "zone-boundary point k = (0, 0.5, −0.5)", "least_direct_gap_eV": 2.78, "least_direct_gap_at": "zone-boundary point k = (0, 0.5, 0)", "band_gap_with_spin_orbit_eV": 2.76}, "structure": {"cell": {"a": 6.206, "b": 8.836, "c": 11.626, "alpha": 98.76, "beta": 94.27, "gamma": 103.57}, "sites": [["Na", "2i", 0.2394, 0.2773, 0.2183], ["C", "2i", 0.0188, 0.6852, 0.5605], ["C", "2i", 0.0124, 0.9478, 0.3313], ["C", "2i", 0.0613, 0.2481, 0.5405], ["C", "2i", 0.0825, 0.8738, 0.4225], ["C", "2i", 0.2003, 0.1416, 0.9352], ["C", "2i", 0.2881, 0.0691, 0.8258], ["C", "2i", 0.2836, 0.3064, 0.5925], ["C", "2i", 0.3485, 0.2412, 0.6849], ["C", "2i", 0.459, 0.8803, 0.1652], ["P", "2i", 0.2189, 0.5823, 0.8494], ["O", "2i", 0.0483, 0.2176, 0.9147], ["O", "2i", 0.0629, 0.6827, 0.8912], ["O", "2i", 0.1067, 0.4048, 0.3888], ["O", "2i", 0.1276, 0.0627, 0.2959], ["O", "2i", 0.2353, 0.7353, 0.5891], ["O", "2i", 0.2728, 0.1263, 0.032], ["O", "2i", 0.385, 0.6489, 0.77], ["N", "2i", 0.206, 0.1179, 0.7201], ["H", "2i", -0.0032, 0.2594, 0.9933], ["H", "2i", 0.0897, 0.4331, 0.7934], ["H", "2i", 0.2311, 0.9407, 0.8183], ["H", "2i", 0.2525, 0.9197, 0.4632], ["H", "2i", 0.2858, 0.6925, 0.6607], ["H", "2i", 0.3375, 0.5512, 0.9482], ["H", "2i", 0.398, 0.4007, 0.5626], ["H", "2i", 0.3846, 0.8585, 0.0747], ["H", "2i", 0.39, 0.9672, 0.2168], ["S", "2i", 0.3974, 0.6981, 0.2265]], "relaxed_in": "r²SCAN+rVV10", "starting_structure": "a measured one from the Crystallography Open Database"}, "ground_state": {"method": "r²SCAN+rVV10", "program": "dft", "energy_above_hull_meV_per_atom": 240, "band_gap_eV": 2.08, "magnetic_order": "none"}, "notes_on_the_results": {"notes": ["Spin–orbit coupling doesn't change the gap in r²SCAN on this structure, and so is taken not to change HSE06's."]}, "run_times": {"this_property": ["HSE06 single point with band energies (58 atoms, 16 k-points, bands at 5 k-points): 54 s on 32 vCPUs (AMD EPYC).", "r²SCAN single point, 2 runs (58 atoms): 11 s (16 k-points) and 30 s (72 k-points) on 16 vCPUs (AMD EPYC).", "r²SCAN single point with band energies, 3 runs (58 atoms, 16 k-points): from 19 s (bands at 30 k-points) to 44 s (bands at 110 k-points) on 16 vCPUs (AMD EPYC), summing to 85 s.", "r²SCAN+SOC single point with band energies (58 atoms, 16 k-points, with a search for the band edges over many further k-points): 40 s on 16 vCPUs (AMD EPYC).", "Together these used 73 vCPU-minutes.", "Of these, the runs added for a study of the band edges with spin–orbit coupling (methods run: r²SCAN, r²SCAN+SOC) used 44 vCPU-minutes.", "A calculation may also rest on runs that weren't added for it."]}}